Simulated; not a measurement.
{"formula": "CaMg4Sn5", "space_group": "P4/mmm", "property": "orbital make-up of the electronic states", "method": {"name": "r²SCAN, with Löwdin's projections of the states", "program": "our DFT code", "known_error": "In our tests on 61 crystals, our DFT code and VASP agreed within 0.05 eV on a centre and 1 point on a share nine times in ten, but another choice of orbitals often changes a share by 10 to 60% of itself, and typically moves a centre by 0.1 eV, or by 0.3 for an early metal's d and 0.7 for a metal's p."}, "notes": ["Our DFT code projects the states on free atoms' orbitals, made orthogonal by Löwdin's method, and our own script averages over energy, so counts and shares are approximate.", "A shell's centre is the mean energy of the middle 80% of its filled states, over all its element's atoms, and its marks are the means around their 10% and 90% points. Its count includes its share of the bonds, so a formally empty shell has one too.", "Energies are from the Fermi level, and states are counted down to −17 eV. A shell may have gaps between its marks, so its centre is a mean and needn't be a level. Weight in a distant band can pull a mark far out, and the centre too.", "Densities of states are of both spins, and are converged to about 5%, except beside narrow peaks and in dips. Those at the Fermi level are averaged over about 0.1 eV, so beside a steep edge they take in its tail.", "The rest of the states lies in shells that aren't named, such as most elements' outer s, or in no orbital, as between the atoms. Most metals' empty p shells aren't projected on, so their neighbours' counts and shares take in part of that weight.", "The empty d shell of Ca is projected on for the shares, and not for the counts.", "The d shell of Ca is wide enough to take in part of the neighbours' states, so its weight at the Fermi level can be too high.", "These states are calculated without spin–orbit coupling, which would split Sn 5p.", "The remaining notes are on the crystal's structure and ground state.", "r²SCAN puts grey tin, the reference for Sn, about 0.1 eV per atom too far below white tin, the metal (against the real difference in Mehl et al., arXiv:2010.07168). So a metal's formation energy can be about 0.1 eV too high for each Sn atom, as our fit to measured intermetallics also finds, with a wide scatter. That changes its energy above the hull only where elemental Sn is a competing phase."], "values": {"filled_shells": {"Sn 5s": {"electrons_per_atom": 1.8, "centre_eV": -7.18, "lower_mark_eV": -9.5, "upper_mark_eV": -2.3}, "Sn 5p": {"electrons_per_atom": 3.4, "centre_eV": -2.76, "lower_mark_eV": -6.3, "upper_mark_eV": -0.6}}, "states_at_the_fermi_level_per_eV_per_atom": 0.45, "mean_states_per_eV_per_atom_in_ranges_from_the_fermi_level": {"−1.5 to 0 eV": 0.4, "−0.3 to 0 eV": 0.43, "0 to 0.3 eV": 0.48, "0 to 1.5 eV": 0.52}, "shares_at_the_fermi_level_percent": {"Sn 5p": 61, "Ca 3d": 8, "Sn 5s": 7, "the rest": 24}, "states_at_the_fermi_level_per_eV_per_atom_of_its_element": {"Ca 3d": 0.36, "Sn 5s": 0.063, "Sn 5p": 0.55}}, "structure": {"cell": {"a": 3.81, "c": 17.014}, "sites": [["Ca", "1a", 0, 0, 0], ["Mg", "2g", 0, 0, 0.2117], ["Mg", "2g", 0, 0, 0.4027], ["Sn", "1d", 0.5, 0.5, 0.5], ["Sn", "2h", 0.5, 0.5, 0.1197], ["Sn", "2h", 0.5, 0.5, 0.3068]], "relaxed_in": "r²SCAN", "starting_structure": "a calculated one from the Alexandria database"}, "ground_state": {"method": "r²SCAN", "program": "our DFT code", "energy_above_hull_meV_per_atom": 156, "magnetic_order": "none"}, "notes_on_the_results": {"notes": ["Within 1.5 eV of the Fermi level the density of states, per eV and atom and averaged over about 0.1 eV, is highest (0.59) at +1.25 eV. Within 1.5 eV of the Fermi level it is lowest (0.36) at −1.30 eV."]}, "run_times": {"this_property": ["Our DFT code, r²SCAN single point with density of states, 2 runs (10 atoms, 243 k-points, 1,156-point k-mesh for the density of states): 15 to 16 s each on 16 vCPUs (AMD EPYC).", "Of these, the runs added for the analysis of the shells (methods run: r²SCAN) used 4.0 vCPU-minutes.", "Of these, the runs added for the analysis of the Fermi level (methods run: r²SCAN) used 4.3 vCPU-minutes.", "A calculation may also rest on runs that weren't added for it."]}}